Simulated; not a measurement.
{"formula": "Fe3B", "space_group": "Pnma", "property": "Bader charges", "method": {"name": "r²SCAN, with Bader's analysis of the density", "program": "our DFT code", "known_error": "In our tests on over 100 crystals, our DFT code's and VASP's mean charges of an element differed by 0.01 e in the median, and by about 0.3 e at most, in perchlorates, where our DFT code's match a calculation with all the electrons."}, "notes": ["Sites are numbered by element in the order of the structure's list, and are given only where an element's atoms differ by 0.05 e or more.", "A Bader charge is not an oxidation state: in a salt it's usually smaller, and in an alloy it also counts how the atoms share the space.", "Our own script averages the atoms' charges, and gives any maximum of the density on a bond between two like atoms of a non-metal or metalloid to those atoms.", "Electrons between the atoms, as in an electride, count as an atom's unless the density has a maximum there.", "The remaining notes are on the crystal's structure and ground state.", "r²SCAN puts the magnetic metals Cr, Fe and Co too low in energy beside many of their compounds, so one that has been made can seem unstable, most of all where that element is among its competing phases.", "r²SCAN can give a metal moments that are too large, or that the real one lacks, and can choose the wrong order."], "structure": {"cell": {"a": 5.491, "b": 6.702, "c": 4.322}, "sites": [["Fe", "4c", 0.0195, 0.25, 0.1087], ["Fe", "8d", 0.176, 0.0552, 0.6459], ["B", "4c", 0.386, 0.25, 0.9209]], "relaxed_in": "r²SCAN", "starting_structure": "a calculated one from the Materials Project"}, "values": {"mean_charges_e": {"Fe": 0.29, "B": -0.87}, "charges_of_unlike_sites_e": {"Fe1": 0.41, "Fe2": 0.23}, "mean_basin_volumes_Å3": {"Fe": 10.3, "B": 8.7}}, "ground_state": {"method": "r²SCAN", "program": "our DFT code", "energy_above_hull_meV_per_atom": 21, "magnetic_order": "ferromagnetic"}, "run_times": {"this_property": ["Our DFT code, r²SCAN single point with Bader charges (16 atoms, 560 k-points, spin-polarised): 82 s on 16 vCPUs (Intel Xeon)."]}}